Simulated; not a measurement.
{"formula": "Hf4ZnC2Bi", "space_group": "P-6m2", "property": "relaxed structure and formation energy", "method": {"name": "r²SCAN", "program": "dft", "known_error": "On alloys and other crystals with few anions or none in our tests, it missed measured formation enthalpies by 0.05 eV per atom and volumes by 1.5% on average. Its competing phases and elements may have used any of our builds. Put on one zero, their energies agreed within 0.13 meV per atom in nine of ten, but about one magnetic run in fifty ended in another state."}, "notes": ["A learned potential took the relaxation's first steps, and DFT finished it. No distortion of lower symmetry was looked for, except any that an order of spins or orbitals brings, so the crystal may be unstable against one.", "The values with spin–orbit coupling rest on a further run, with no atom moved. All the others leave it out.", "The hull is built from a list of measured and predicted phases of these elements, in the same method. Most of those were relaxed by a learned potential and then loosely by DFT, which in a few left the potential's cell as it was.", "In our tests the cohesive energies of 22 transition metals missed by 0.4 eV per atom on average, and a compound carries its elements' errors in proportion.", "Without spin–orbit coupling, which lowers free atoms of Tl, Pb, Bi and Po, the cohesive energy is too high.", "The states at the Fermi level are averaged over about 0.1 eV.", "A label such as Hf1 counts that element's sites, in the structure's order.", "Our list of phases has no other structure of this formula, so none was compared."], "values": {"formation_energy_eV_per_atom": -0.626, "energy_above_hull_meV_per_atom": 74, "cohesive_energy_eV_per_atom": 6.18, "band_gap_eV": 0.0, "states_at_fermi_level_per_eV_per_atom": 0.44, "unenhanced_sommerfeld_coefficient_mJ_per_K2_per_mol_of_atoms": 1.05, "density_g_per_cm3": 12.22, "volume_Å3_per_atom": 17.19, "magnetic_order": "none", "formation_energy_with_spin_orbit_eV_per_atom": -0.618, "band_gap_with_spin_orbit_eV": 0.0, "states_at_fermi_level_with_spin_orbit_per_eV_per_atom": 0.44, "dimensions_of_bonding": 3, "is_polar": false, "nearest_neighbours_Å": {"Hf–C": 2.27, "Hf–Zn": 2.95, "Hf–Bi": 3.11}, "neighbours": {"Hf1": "3 C at 2.27 Å, 9 Hf (3 at 3.11 and 6 at 3.34 Å) and 3 Bi at 3.11 Å", "Hf2": "3 C at 2.29 Å, 3 Zn at 2.95 Å and 9 Hf (3 at 3.11 and 6 at 3.34 Å)", "Zn": "6 Hf at 2.95 Å", "C": "6 Hf (3 at 2.27 and 3 at 2.29 Å) [CHf₆ octahedron, angles 86 to 95°]", "Bi": "6 Hf at 3.11 Å and 6 Bi at 3.34 Å [anticuboctahedron]"}, "shortest_distances_of_other_pairs_Å": {"Zn–Zn": 3.34}, "lowest_mixture_of_other_formulas": [{"formula": "Hf2CBi2", "space_group": "R-3m", "share_of_atoms": 0.312, "formation_energy_eV_per_atom": -0.621, "structure_is_from": "Alexandria"}, {"formula": "Hf3ZnC", "space_group": "Cmcm", "share_of_atoms": 0.312, "formation_energy_eV_per_atom": -0.602, "structure_is_from": "Alexandria"}, {"formula": "Hf6C5", "space_group": "C2/m", "share_of_atoms": 0.229, "formation_energy_eV_per_atom": -1.04, "structure_is_from": "Alexandria"}, {"formula": "Hf3Zn3C", "space_group": "Fd-3m", "share_of_atoms": 0.146, "formation_energy_eV_per_atom": -0.543, "structure_is_from": "the Materials Project"}], "energy_above_that_mixture_meV_per_atom": 74}, "structure": {"cell": {"a": 3.342, "c": 14.214}, "sites": [["Hf", "2g", 0, 0, 0.3283], ["Hf", "2h", "1/3", "2/3", 0.1571], ["Zn", "1a", 0, 0, 0], ["C", "2i", "2/3", "1/3", 0.2442], ["Bi", "1d", "1/3", "2/3", 0.5]], "relaxed_in": "r²SCAN", "before_relaxation": {"source": "a calculated one from the Open Quantum Materials Database", "space_group": "P-6m2", "cell": {"a": 3.348, "c": 14.331}, "sites": [["Hf", "2g", 0, 0, 0.3275], ["Hf", "2h", "1/3", "2/3", 0.1577], ["Zn", "1a", 0, 0, 0], ["C", "2i", "2/3", "1/3", 0.2436], ["Bi", "1d", "1/3", "2/3", 0.5]]}}, "notes_on_the_results": {"notes": ["Through its 3 C, each Hf shares edges with 3 Hf, and corners with 9 Hf (Hf–C–Hf 94 to 179°). That count leaves out Zn and Bi.", "The formation energy is relative to hcp Hf, hcp Zn, graphite and rhombohedral Bi.", "No lower state came from starting with parallel spins."]}, "run_times": {"relaxation_and_ground_state": ["The learned potential PET-MAD, first guess at the structure, which DFT may not use (8 atoms): 14 s on 4 vCPUs (AMD EPYC).", "r²SCAN single point, 5 runs (8 atoms): from 10 s (363 k-points, light settings) to 25 s (900 k-points) on 4 vCPUs (AMD EPYC), summing to 88 s.", "r²SCAN relaxation (8 atoms, 363 k-points, 5 steps): 22 s on 4 vCPUs (AMD EPYC).", "r²SCAN relaxation (8 atoms, 900 k-points, 5 steps): 16 s on 16 vCPUs (AMD EPYC).", "r²SCAN single point with band energies (8 atoms, 432 k-points, bands at 150 k-points): 44 s on 4 vCPUs (AMD EPYC).", "r²SCAN single point with density of states (8 atoms, 162 k-points, 1,296-point k-mesh for the density of states): 25 s on 4 vCPUs (AMD EPYC).", "r²SCAN+SOC single point with density of states (8 atoms, 162 k-points, 1,296-point k-mesh for the density of states): 29 s on 16 vCPUs (AMD EPYC).", "Together these used 25 vCPU-minutes."]}}